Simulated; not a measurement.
{"formula": "C21H14NOP", "space_group": "P2_1", "property": "point defect", "of": {"defect": "H vacancy", "site_is_one_of": [["H", "2a", 0.0471, 0.8499, 0.2599], ["H", "2a", 0.0583, 0.4825, 0.3892], ["H", "2a", 0.0743, 0.1015, 0.8457], ["H", "2a", 0.0767, 0.3273, 0.0188], ["H", "2a", 0.1448, 0.9202, 0.5905], ["H", "2a", 0.1576, 0.2894, 0.7237], ["H", "2a", 0.1838, 0.7591, 0.8907], ["H", "2a", 0.2526, 0.5763, 0.6498], ["H", "2a", 0.2976, 0.6332, 0.1106], ["H", "2a", 0.316, 0.3183, 0.5549], ["H", "2a", 0.3782, 0.7201, 0.351], ["H", "2a", 0.4002, 0.3028, 0.7873], ["H", "2a", 0.4328, 0.6783, 0.5511], ["H", "2a", 0.4811, 0.1653, 0.2175]]}, "method": {"name": "r²SCAN+rVV10 supercell at one k-point, searched from several starting structures in PBEsol, corrected for its size, and set against HSE06's band edges", "program": "VASP 6.6.1, with our DFT code for the band edges and the permittivity, and pydefect 0.10.1 for the correction"}, "notes": ["Only the nearest neighbours are listed, so longer bonds may be left out.", "The remaining notes are on the crystal's structure and ground state.", "In a crystal of molecules, the gap in r²SCAN+rVV10 was typically 35 to 45% narrower than by G₀W₀ in our tests."], "caution": "Some of these results are doubtful; see the notes after them.", "structure": {"cell": {"a": 11.565, "b": 6.363, "c": 11.796, "beta": 115.49}, "sites": [["C", "2a", 0.0035, -0.0252, 0.2909], ["C", "2a", 0.0101, 0.3316, 0.3645], ["C", "2a", 0.063, 0.1712, 0.3213], ["C", "2a", 0.1034, 0.7962, 0.6244], ["C", "2a", 0.11, 0.4407, 0.6989], ["C", "2a", 0.1254, 0.0506, 0.9421], ["C", "2a", 0.1269, 0.1778, 0.0394], ["C", "2a", 0.1635, 0.6018, 0.657], ["C", "2a", 0.1867, 0.8564, 0.9672], ["C", "2a", 0.1933, 0.1086, 0.1619], ["C", "2a", 0.2522, 0.7861, 0.0903], ["C", "2a", 0.2578, 0.9141, 0.1881], ["C", "2a", 0.3165, 1.012, 0.4005], ["C", "2a", 0.3264, 0.8667, 0.3213], ["C", "2a", 0.3592, 0.1747, 0.6048], ["C", "2a", 0.3685, 1, 0.5363], ["C", "2a", 0.4061, 0.1678, 0.7341], ["C", "2a", 0.4267, 0.8161, 0.6024], ["C", "2a", 0.4829, 0.4816, 0.0683], ["C", "2a", 0.4642, 0.9834, 0.7983], ["C", "2a", 0.4746, 0.8073, 0.7317], ["H", "2a", 0.0471, 0.8499, 0.2599], ["H", "2a", 0.0583, 0.4825, 0.3892], ["H", "2a", 0.0743, 0.1015, 0.8457], ["H", "2a", 0.0767, 0.3273, 0.0188], ["H", "2a", 0.1448, 0.9202, 0.5905], ["H", "2a", 0.1576, 0.2894, 0.7237], ["H", "2a", 0.1838, 0.7591, 0.8907], ["H", "2a", 0.2526, 0.5763, 0.6498], ["H", "2a", 0.2976, 0.6332, 0.1106], ["H", "2a", 0.316, 0.3183, 0.5549], ["H", "2a", 0.3782, 0.7201, 0.351], ["H", "2a", 0.4002, 0.3028, 0.7873], ["H", "2a", 0.4328, 0.6783, 0.5511], ["H", "2a", 0.4811, 0.1653, 0.2175], ["P", "2a", 0.2106, 0.2216, 0.3086], ["O", "2a", 0.2524, 0.4441, 0.3385], ["N", "2a", 0.4361, 0.4888, 0.9598]], "relaxed_in": "r²SCAN+rVV10", "starting_structure": "a measured one from the Crystallography Open Database"}, "values": {"stable_charges": null, "transition_levels": null, "formation_energy_with_fermi_level_at_valence_band_top_eV": null, "formation_energy_with_fermi_level_in_mid_gap_eV": null}, "ground_state": {"method": "r²SCAN+rVV10", "program": "our DFT code", "energy_above_hull_meV_per_atom": 221, "magnetic_order": "none"}, "notes_on_the_results": {"notes": ["Charges from +3 to −1 were calculated, in a supercell of 152 atoms whose images lie 12.5 Å apart. There, at one mean-value k-point, away from Γ, VASP relaxed twelve defect structures with PBEsol, and then, with r²SCAN+rVV10, the best at each charge that the defect held. A relaxation stops, often at its first step in the second functional, once it is predicted to gain under 4 meV more in the first or 8 meV in the second, and that gain is counted. One that runs out of steps may have up to 50 meV left. The size correction (after Kumagai and Oba) uses a static permittivity of 3.2 to 4.5 by axis. Of the 14 sites that H has, only three were calculated.", "The band edges are HSE06's, by our DFT code, 3.1 eV apart. Aligned by the mean electrostatic potential, HSE06's valence-band top lies 0.29 eV below r²SCAN+rVV10's, and its conduction-band bottom 0.34 eV above r²SCAN+rVV10's, whose gap is 2.43 eV with the supercell's settings. Unless it is said below, a deep level stays put while those edges move, so its depth changes by that edge's shift.", "The defect's levels aren't settled, since at a charge of +3 and −1 the whole cell rearranged. Started from the same rearrangement, the perfect supercell gains nothing that matters in PBEsol, so the rearrangement is the defect's own, and reaches too far for this cell.", "The study goes on without counting those runs of the defect, so none of the numbers below is settled. That leaves no calculated state at a charge of +3, though one there may be stable. It may lie far lower, so any formation energy below may be far too high, and any charge beyond those that were calculated is a guess. The states that are counted give no level in the gap. But one of the defect's orbitals is on the border between those that move with their band edge and those that don't, which leaves its donor level (between 2.48 and 3.06 eV below the conduction-band bottom) and its deepest level (between 0.00 and 0.59 eV from the nearer band edge) unsettled.", "At a charge of 0, with one unpaired electron and 62% of the atoms' spin on six C, one H atom nearby moves 1.6 Å, to lie between two empty sites, and then has 1 C at 1.09 Å, while 5 other H atoms move 0.8 to 1.4 Å, and two C have formed a bond of 1.54 Å.", "Formation energy, not settled: 1.43 eV with the Fermi level in mid-gap (1.43 eV at the valence-band top and 1.43 eV at the conduction-band bottom), with a chemical potential, counted from the element at 0 K, of −0.32 eV for H, in equilibrium with elemental C, elemental P, solid CH₄ from the Materials Project and solid PN₂H from the Materials Project. By these energies the crystal can't form from H₂, N₂ and O₂ at 1000 K and 1 bar (−0.71 eV for H, −1.03 eV for N and −1.10 eV for O), so, of the growths that its competing phases allow, the one that needs the least of those gases is taken, whether or not it is the best. These energies put the crystal 221 meV per atom above its competing phases of other formulas, so it is taken as level with them, which narrows the chemical potentials' range or fixes them.", "At a charge of +3 and −1 at least one starting structure didn't settle, or rearranged the whole cell, and is left out. It didn't settle on every site, so a lower one may have been missed.", "These further numbers aren't settled. A state at a charge of +1 isn't counted, since a carrier is too loosely held for this method to be trusted on its energy. Another state at a charge of −1 isn't counted, since the whole cell rearranged. If they are counted, then by r²SCAN+rVV10's own states, at +1, 0 and −1, (+1/0) lies 0.01 eV above the valence-band top, and the uncounted state at a charge of −1 misses being stable by 0.20 eV. A carrier in a wide orbital is counted from its band edge there, and moves with it from r²SCAN to HSE06. The energy of so spread an electron depends on the cell. At its one k-point, the perfect crystal's lowest empty level lies 0.03 eV above the conduction-band bottom. The energy of so spread a hole depends on the cell. At its one k-point, the perfect crystal's highest filled level lies 0.03 eV below the valence-band top.", "The remaining notes are on the crystal's structure and ground state.", "The crystal's relaxation moved far from the starting structure.", "Its volume ends 8% smaller than in the measured structure from which it began. The calculation leaves out thermal and zero-point expansion."], "on_the_method": {"known_error": "This sort of defect wasn't checked systematically, but donors' levels deeper than 0.1 eV were 0.4 eV from measured ones on average, and anion vacancies' 0.6 eV; formation energies were 0.5 eV off for Schottky and Frenkel pairs, nearly all in halides, and a like calculation of neutral oxygen vacancies was 0.8 eV off."}}, "run_times": {"this_property": ["Our DFT code, r²SCAN single point, 2 runs (76 atoms): 14 s (12 k-points) and 41 s (54 k-points) on 16 vCPUs (Intel Xeon).", "Our DFT code, r²SCAN single point with band energies, 3 runs (76 atoms): from 23 s (12 k-points, bands at 5 k-points) to 55 s (45 k-points, bands at 4 k-points) on 16 vCPUs (Intel Xeon), summing to 2.2 min.", "Our DFT code, HSE06 single point (76 atoms, 12 k-points): 3.5 min on 32 vCPUs (Intel Xeon).", "Our DFT code, r²SCAN DFPT Γ-point phonons, permittivity and Born charges with their ground state (76 atoms, 24 k-points, further k-points of its own for the field's response): 9.0 min on 16 vCPUs (Intel Xeon).", "pydefect, finite-size charge corrections, 11 runs: 2 to 5 s each on 4 vCPUs (AMD EPYC), summing to 29 s.", "Its runs, timed or not, include those on the perfect crystal, and any on an element, but not those behind its hull of competing phases."]}}